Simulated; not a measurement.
{"formula": "ZnNiTe", "space_group": "R3m", "property": "electric field gradients and quadrupole couplings", "method": {"name": "r²SCAN+rVV10", "program": "our DFT code", "known_error": "In our tests on 74 crystals, 83 quadrupole couplings of various elements lay typically 10% from the measured ones, and within 25% four times in five, though small ones can be far off."}, "notes": ["The gradients are for atoms at rest. Vzz is the tensor's principal value of largest size. A coupling is the size of eQVzz/h, for the isotope's tabulated quadrupole moment Q (Stone, IAEA, INDC(NDS)-0833, 2021). A site's number counts its element's sites in the structure's order.", "Spin–orbit coupling is left out, which can move the gradients at and beside Te. In our tests it moved some heavy elements' by next to nothing, and Bi's in Bi₂Se₃ by over half."], "caution": "Some of these results are doubtful; see the notes after them.", "values": {"sites": {"Zn1": {"Vzz_1e21_V_per_m2": 9.15, "asymmetry": 0.0, "Vzz_axis": "along c", "isotope": "67Zn", "quadrupole_coupling_size_MHz": 27.0, "highest_NQR_line_MHz": 8.1}, "Zn2": {"Vzz_1e21_V_per_m2": -0.93, "asymmetry": 0.0, "Vzz_axis": "along c (towards a neighbouring Ni)", "isotope": "67Zn", "quadrupole_coupling_size_MHz": 2.75, "highest_NQR_line_MHz": 0.825}, "Ni1": {"Vzz_1e21_V_per_m2": 0.11, "asymmetry": 0.0, "isotope": "61Ni", "quadrupole_coupling_size_MHz": 0.444, "highest_NQR_line_MHz": 0.222}, "Ni2": {"Vzz_1e21_V_per_m2": 2.21, "asymmetry": 0.0, "isotope": "61Ni", "quadrupole_coupling_size_MHz": 8.67, "highest_NQR_line_MHz": 4.34}, "Te1": {"Vzz_1e21_V_per_m2": 9.3, "asymmetry": 0.0}, "Te2": {"Vzz_1e21_V_per_m2": -0.2, "asymmetry": 0.0}}}, "structure": {"cell": {"a": 4.043, "c": 24.658}, "sites": [["Zn", "3a", 0, 0, 0], ["Zn", "3a", 0, 0, 0.2701], ["Ni", "3a", 0, 0, 0.372], ["Ni", "3a", 0, 0, 0.6487], ["Te", "3a", 0, 0, 0.5471], ["Te", "3a", 0, 0, 0.7499]], "relaxed_in": "r²SCAN+rVV10", "starting_structure": "a calculated one from the Alexandria database"}, "ground_state": {"method": "r²SCAN+rVV10", "program": "our DFT code", "energy_above_hull_meV_per_atom": 73, "magnetic_order": "none"}, "notes_on_the_results": {"notes": ["The gradient at Ni1 and Ni2 is less sure than the known error says. In our repeats of gradients over 0.3 × 10²¹ V/m² that passed our other checks, our DFT code's and VASP's sizes differed by over a quarter at 17 of 48 sites of Ni and 12 of 44 of Ir, against 4% of all others.", "At Ni1, Ni2, Te1 and Te2, a coarser mesh of k-points may change the gradient by up to a quarter, or by 0.04 × 10²¹ V/m² where it is small."]}, "run_times": {"this_property": ["Our DFT code, r²SCAN+rVV10 single point with electric field gradients, 2 runs (6 atoms): 20 s (3,200 k-points) and 21 s (2,000 k-points) on 16 vCPUs (AMD EPYC)."]}}